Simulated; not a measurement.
{"formula": "Fe5Rh6Zn", "space_group": "Immm", "property": "relaxed structure and formation energy", "method": {"name": "r²SCAN", "program": "dft", "known_error": "On magnetic metals in our tests, it missed measured formation enthalpies by 0.08 eV per atom and volumes by 2% on average. Its competing phases and elements may have used any of our builds. Put on one zero, their energies agreed within 0.13 meV per atom in nine of ten, but about one magnetic run in fifty ended in another state."}, "notes": ["A learned potential took the relaxation's first steps, and DFT finished it. No distortion of lower symmetry was looked for, except any that an order of spins or orbitals brings, so the crystal may be unstable against one.", "The hull is built from a list of measured and predicted phases of these elements, in the same method. Most of those were relaxed by a learned potential and then loosely by DFT, which in a few left the potential's cell as it was.", "In our tests the cohesive energies of 22 transition metals missed by 0.4 eV per atom on average, and a compound carries its elements' errors in proportion.", "The states at the Fermi level are averaged over about 0.1 eV.", "A label such as Fe1 counts that element's sites, in the structure's order.", "The formation energy is relative to ferromagnetic bcc Fe, fcc Rh and hcp Zn.", "Our list of phases has no other structure of this formula, so none was compared.", "r²SCAN puts the magnetic metals Cr, Fe and Co too low in energy beside many of their compounds, so one that has been made can seem unstable, most of all where that element is among its competing phases. In our tests, the formation energies of CoSb, Co₂P, Zr₂Co, HfCo₂, FeGe, FeSi and Cr₃Si lay about 0.1 to 0.2 eV per atom above measured ones, but those of Pt's alloys with Cr or Fe (CrPt₃, FePt, FePt₃ and Fe₃Pt) lay about as far below.", "The calculation leaves out spin–orbit coupling, which is strong on Rh, and can change or remove the moments, and with them the order and any gap.", "r²SCAN can give a metal moments that are too large, or that the real one lacks, and can choose the wrong order."], "values": {"formation_energy_eV_per_atom": -0.302, "energy_above_hull_meV_per_atom": 3, "cohesive_energy_eV_per_atom": 5.09, "band_gap_eV": 0.0, "states_at_fermi_level_per_eV_per_atom": 0.54, "unenhanced_sommerfeld_coefficient_mJ_per_K2_per_mol_of_atoms": 1.28, "density_g_per_cm3": 9.94, "volume_Å3_per_atom": 13.39, "magnetic_order": "ferromagnetic", "kind_of_order_is_decided_in_this_method": true, "net_moment_μB_per_formula_unit": 22.66, "dimensions_of_bonding": 3, "is_polar": false, "nearest_neighbours_Å": {"Fe–Rh": 2.58, "Rh–Zn": 2.6}, "neighbours": {"Fe1": "8 Rh (4 at 2.58 and 4 at 2.60 Å), 2 Zn at 2.99 Å and 4 Fe at 2.99 Å", "Fe2": "8 Rh (2 at 2.58, 2 at 2.59 and 4 at 2.60 Å), 2 Zn at 2.98 Å and 4 Fe (2 at 2.99 and 2 at 3.01 Å)", "Fe3": "8 Rh (4 at 2.58 and 4 at 2.59 Å) and 6 Fe (4 at 2.99 and 2 at 3.01 Å)", "Rh1": "6 Fe (4 at 2.58 and 2 at 2.59 Å), 2 Zn at 2.60 Å and 6 Rh (1 at 2.95, 4 at 3.01 and 1 at 3.03 Å)", "Rh2": "7 Fe (2 at 2.58, 2 at 2.59 and 3 at 2.60 Å), 1 Zn at 2.61 Å and 6 Rh (2 at 2.96, 1 at 2.97 and 3 at 3.01 Å)", "Zn": "8 Rh (4 at 2.60 and 4 at 2.61 Å) and 6 Fe (4 at 2.98 and 2 at 2.99 Å)"}, "lowest_mixture_of_other_formulas": [{"formula": "Fe3Rh4Zn", "space_group": "R-3m", "share_of_atoms": 0.667, "formation_energy_eV_per_atom": -0.339, "structure_is_by_analogy": true}, {"formula": "FeRh", "space_group": "Pm-3m", "share_of_atoms": 0.333, "formation_energy_eV_per_atom": -0.235, "structure_is_from": "the Materials Project"}], "energy_above_that_mixture_meV_per_atom": 3}, "structure": {"cell": {"a": 4.237, "b": 5.972, "c": 12.701}, "sites": [["Fe", "2a", 0, 0, 0], ["Fe", "4i", 0, 0, 0.3346], ["Fe", "4j", 0.5, 0, 0.1664], ["Rh", "4h", 0, 0.2533, 0.5], ["Rh", "8l", 0, 0.2483, 0.1684], ["Zn", "2d", 0.5, 0, 0.5]], "relaxed_in": "r²SCAN", "before_relaxation": {"source": "a calculated one from the Alexandria database", "space_group": "Immm", "cell": {"a": 4.268, "b": 6.001, "c": 12.797}, "sites": [["Fe", "2a", 0, 0, 0], ["Fe", "4i", 0, 0, 0.3336], ["Fe", "4j", 0.5, 0, 0.166], ["Rh", "4h", 0, 0.2521, 0.5], ["Rh", "8l", 0, 0.2491, 0.1682], ["Zn", "2d", 0.5, 0, 0.5]]}}, "notes_on_the_results": {"notes": ["The relaxed crystal is itself among the listed phases, one from Alexandria."]}, "run_times": {"relaxation_and_ground_state": ["The learned potential PET-OMat, first guess at the structure, which DFT may not use (12 atoms): 7 s on 4 vCPUs (AMD EPYC).", "r²SCAN single point, 9 runs (12 atoms): from 14 s (243 k-points, light settings) to 28 s (243 k-points, spin-polarised, light settings) on 4 vCPUs (AMD EPYC), summing to 3.3 min.", "r²SCAN single point, 24 runs (spin-polarised): from 10 s (12 atoms, 320 k-points, light settings) to 71 s (48 atoms, 120 k-points, light settings) on 16 vCPUs (AMD EPYC), summing to 10 min.", "r²SCAN relaxation, 3 runs (spin-polarised): from 16 s (12 atoms, 243 k-points, 6 steps) to 64 s (24 atoms, 135 k-points, 6 steps) on 16 vCPUs (AMD EPYC), summing to 99 s.", "r²SCAN single point with band energies (12 atoms, 540 k-points, bands at 235 k-points, spin-polarised): 36 s on 16 vCPUs (AMD EPYC).", "Together these used 3.5 vCPU-hours."]}}